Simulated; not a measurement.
{"formula": "Cu2AuPS4", "space_group": "I-42m", "property": "spin–orbit splittings at the band edges", "method": {"name": "r²SCAN with spin–orbit coupling", "program": "dft", "known_error": "In our tests on 11 semiconductors with no atom heavier than tellurium, r²SCAN's split-off energies were typically 5% under the measured ones (in Carrier and Wei, arXiv:cond-mat/0403409), while its gaps are usually too narrow, and its spin splittings have had only one test against measurement (Sakano et al., arXiv:1205.3005)."}, "notes": ["The bands, and so the gap, were made self-consistent with spin–orbit coupling, with no atom moved.", "Coordinates of k are in the reciprocal axes of the conventional cell.", "The remaining notes are on the crystal's structure and ground state.", "r²SCAN puts Cu's and Ag's filled d levels too high, so such a compound's gap is typically 0.6 to 1.1 eV too narrow, and can close."], "caution": "Some of these results are doubtful; see the notes after them.", "values": {"r²SCAN_gap_without_the_coupling_eV": 1.07, "r²SCAN_gap_with_the_coupling_eV": 1.03, "valence_top_at": "near k = (0.61, 0, 0)", "conduction_bottom_at": "near k = (0.01, 0, 0)", "valence_spin_splitting_meV": 48, "conduction_spin_splitting_meV": 2, "conduction_spin_splitting_coefficient_α_eV_Å": 0.21}, "structure": {"cell": {"a": 5.42, "c": 9.951}, "sites": [["Cu", "4d", 0, 0.5, 0.25], ["Au", "2a", 0, 0, 0], ["P", "2b", 0, 0, 0.5], ["S", "8i", 0.2173, 0.2173, 0.3737]], "relaxed_in": "r²SCAN", "starting_structure": "a calculated one from the Alexandria database"}, "ground_state": {"method": "r²SCAN", "program": "dft", "energy_above_hull_meV_per_atom": 59, "magnetic_order": "none"}, "notes_on_the_results": {"notes": ["r²SCAN's gap with the coupling, 1.03 eV, is well under HSE06's with spin–orbit coupling, 1.83, which can make the spin splittings many times too large.", "Without the coupling, neither edge is a threefold level that lies clear of the other bands, so no split-off energy is given.", "Spins at the valence edge: the band's two branches lie 48 meV apart. The edge is a valley away from the k-points at which time reversal makes them meet, so it has no Rashba coefficient. Of such points the band comes nearest to the edge at Γ, 49 meV lower, near which its branches part by 2αk, with α of 0.45 eV Å across [0 0 1] and next to nothing along it.", "Spins at the conduction edge: the band's two branches lie 2.5 meV apart. The edge lies 0.006 Å⁻¹ from Γ, where time reversal makes them meet, and under 1 meV lower than the band there. Near Γ they part by 2αk, with a linear coefficient α of 0.21 eV Å across [0 0 1] and next to nothing along it. The spins turn the opposite way to k as k goes round the point, in Dresselhaus's pattern. Their component along any one axis makes up at most 50% of their squared length, with each direction of k weighted by its splitting squared."]}, "run_times": {"this_property": ["r²SCAN+SOC single point with band energies (8 atoms, 75 k-points, with a search for the band edges): 58 s on 16 vCPUs (AMD EPYC)."]}}